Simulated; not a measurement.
{"formula": "IrCu7Zn4", "space_group": "P-1", "property": "electric field gradients and quadrupole couplings", "method": {"name": "r²SCAN", "program": "dft", "known_error": "These runs use's own PAW data, which differ from the ground state's."}, "notes": ["The gradients are for atoms at rest. Vzz is the tensor's principal value of largest size. A coupling is the size of eQVzz/h, for the isotope's tabulated quadrupole moment Q (Stone, IAEA, INDC(NDS)-0833, 2021). A site's number counts its element's sites in the structure's order.", "Spin–orbit coupling is left out, which can move the gradients at and beside Ir. In our tests it moved some heavy elements' by next to nothing, and Bi's in Bi₂Se₃ by over half."], "caution": "Some of these results are doubtful; see the notes after them.", "structure": {"cell": {"a": 4.53, "b": 5.176, "c": 6.895, "alpha": 101.04, "beta": 96.08, "gamma": 107.85}, "sites": [["Ir", "1a", 0, 0, 0], ["Cu", "1c", 0, 0.5, 0], ["Cu", "2i", 0.0011, 0.1723, 0.667], ["Cu", "2i", 0.497, 0.9129, 0.1717], ["Cu", "2i", 0.4985, 0.2459, 0.5006], ["Zn", "2i", 0.0022, 0.3245, 0.3383], ["Zn", "2i", 0.4958, 0.584, 0.8316]], "relaxed_in": "r²SCAN", "starting_structure": "a calculated one from the Alexandria database"}, "values": {"sites": {"Ir": {"Vzz_1e21_V_per_m2": 5.32, "asymmetry": 0.69, "Vzz_axis": "at 30° to its shortest bond (to Zn)", "isotope": "191Ir", "quadrupole_coupling_size_MHz": 105, "highest_NQR_line_MHz": 56.4}, "Cu1": {"Vzz_1e21_V_per_m2": -5.44, "asymmetry": 0.19, "isotope": "63Cu", "quadrupole_coupling_size_MHz": 28.9, "highest_NQR_line_MHz": 14.5}, "Cu2": {"Vzz_1e21_V_per_m2": -2.38, "asymmetry": 0.97, "isotope": "63Cu", "quadrupole_coupling_size_MHz": 12.7, "highest_NQR_line_MHz": 7.26}, "Cu3": {"Vzz_1e21_V_per_m2": -3.82, "asymmetry": 0.94, "isotope": "63Cu", "quadrupole_coupling_size_MHz": 20.3, "highest_NQR_line_MHz": 11.6}, "Cu4": {"Vzz_1e21_V_per_m2": -0.95, "asymmetry": 0.89, "isotope": "63Cu", "quadrupole_coupling_size_MHz": 5.03, "highest_NQR_line_MHz": 2.83}, "Zn1": {"Vzz_1e21_V_per_m2": -3.34, "asymmetry": 0.38, "isotope": "67Zn", "quadrupole_coupling_size_MHz": 9.84, "highest_NQR_line_MHz": 2.87}, "Zn2": {"Vzz_1e21_V_per_m2": -4.45, "asymmetry": 0.14, "isotope": "67Zn", "quadrupole_coupling_size_MHz": 13.1, "highest_NQR_line_MHz": 3.92}}}, "ground_state": {"method": "r²SCAN", "program": "dft", "energy_above_hull_meV_per_atom": 55, "magnetic_order": "none"}, "notes_on_the_results": {"notes": ["At Ir, a coarser mesh of k-points changes the gradient by 6%.", "By Löwdin's projections in the DFT code, Ir's d orbitals hold 8.52 electrons, and dxy + dx²−y² − (dxz + dyz)/2 − dz² is −0.01, with z along the axis of Vzz. These counts move charge from anions to cations, so they compare only between sites with like neighbours, and to about 0.03 electron. A positive imbalance makes Vzz more positive, but uneven p orbitals, which aren't counted, often outweigh it.", "The gradient at Ir is less sure than the known error says.", "At Cu1, Cu2, Cu3, Cu4, Zn1 and Zn2, a coarser mesh of k-points may change the gradient by up to a quarter, or by 0.04 × 10²¹ V/m² where it is small.", "Where the asymmetry is near 1, Vzz's sign and axis say little."]}, "run_times": {"this_property": ["r²SCAN single point with electric field gradients (12 atoms, 1,232 k-points): 71 s on 16 vCPUs (Intel Xeon).", "r²SCAN single point with electric field gradients on a coarser k-mesh as a check (12 atoms, 624 k-points): 26 s on 16 vCPUs (Intel Xeon).", "r²SCAN single point (12 atoms, 624 k-points): 48 s on 16 vCPUs (AMD EPYC).", "Together these used 39 vCPU-minutes."]}}